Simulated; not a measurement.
{"formula": "LaZnInSe3", "space_group": "Pnma", "property": "refractive index and optical absorption", "method": {"name": "r²SCAN+rVV10 by independent particles, moved to HSE06's gap, without excitons, local fields, phonons or spin–orbit coupling", "program": "dft", "known_error": "In our tests on 54 crystals with direct gaps over 1.2 eV, it missed the refractive index measured below the gap by 3% on average, while Abbe numbers were about a quarter too high, and absorption near the edge was often only half the measured."}, "notes": ["r²SCAN+rVV10 misplaces the f levels of La, so the transitions from or to them are unreliable.", "The onsets share the error of HSE06's gap. In our tests on 150 semiconductors to which it gave 1 to 4 eV, HSE06 missed the measured gap by 0.3 eV on average, and was up to about 1 eV too narrow in ionic ones.", "The remaining notes are on the crystal's structure and ground state.", "The gap in r²SCAN+rVV10 is typically 20 to 30% too narrow, by our tests."], "caution": "Some of these results are doubtful; see the notes after them.", "values": {"refractive_index_at_long_wavelengths": 2.95, "electronic_permittivity": 8.71, "refractive_index_at_589_nm": 3.32, "refractive_index_at_589_nm_by_polarisation": {"along a": 3.28, "along b": 3.35, "along c": 3.33}, "birefringence_at_long_wavelengths": 0.085, "birefringence_at_589_nm": 0.073, "abbe_number": null, "onset_of_direct_absorption_at_1_per_μm_eV": 1.76, "onset_above_band_gap_eV": 0.15, "onset_of_direct_absorption_at_10_per_μm_eV": 2.74, "direct_absorption_at_589_nm_per_μm": 3.9, "efficiency_of_an_ideal_solar_cell_0.5_μm_thick_by_direct_absorption_percent": 25.1}, "structure": {"cell": {"a": 11.808, "b": 4.336, "c": 12.389}, "sites": [["La", "4c", 0.0182, 0.25, 0.1771], ["Zn", "4c", 0.2512, 0.25, 0.8007], ["In", "4c", 0.1655, 0.25, 0.5085], ["Se", "4c", 0.1079, 0.25, 0.9414], ["Se", "4c", 0.2814, 0.25, 0.1993], ["Se", "4c", 0.4516, 0.25, 0.8478]], "relaxed_in": "r²SCAN+rVV10", "starting_structure": "a calculated one from the Open Quantum Materials Database"}, "ground_state": {"method": "r²SCAN+rVV10", "program": "dft", "energy_above_hull_meV_per_atom": 84, "magnetic_order": "none"}, "notes_on_the_results": {"notes": ["Every transition is moved up by 0.33 eV, which makes the least direct gap 1.65 eV, as in HSE06. The band gap in HSE06 is 1.61 eV, and without phonons nothing is absorbed between the two.", "The transition across r²SCAN+rVV10's least direct gap, at Γ, is forbidden or nearly so: its Kane energy 2|p|²/m is under 0.01 eV. The first transition at that point whose mean Kane energy is 1 eV or more lies 0.74 eV higher.", "Some polarisation reaches 1 per μm at 1.70 eV, and at 2.18 eV all of them do, a spread of 0.48 eV. By axis, it is first reached at 1.86 eV along a, 2.18 eV along b and 1.70 eV along c.", "Up to 9 eV, the mean ε₂, smoothed by 0.1 eV, has a peak of 16 at 4.2 eV.", "Light of 589 nm lies above the direct gap, so the index there is the real part of a complex one, which we haven't tested and which can change fast with the wavelength. The mean index rises by 0.2417 from 656 to 486 nm, for an Abbe number of 9.6, which doesn't count, since the crystal absorbs at or near those wavelengths.", "Sunlight (AM1.5G) offers 25.3 mA/cm² above the band gap of 1.61 eV, of which a film 500 nm thick on a mirror, with no reflection at its front, absorbs 21.0. With only the radiative loss of a perfect absorber with that gap, a film's efficiency would be 25.1%."]}, "run_times": {"this_property": ["HSE06 single point with band energies (24 atoms, 24 k-points, bands at 6 k-points): 69 s on 32 vCPUs (Intel Xeon).", "r²SCAN+rVV10 single point with independent-particle optics (24 atoms, 32 k-points, 330 bands, k·p interpolation between the k-points): 7.2 min on 4 vCPUs (Intel Xeon).", "r²SCAN+rVV10 single point with independent-particle optics (24 atoms, 32 k-points, 1 k-point for the optics, 85 empty bands): 48 s on 16 vCPUs (Intel Xeon).", "Together these used 78 vCPU-minutes."]}}